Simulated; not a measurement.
{"formula": "NaBeSb", "space_group": "P6_3/mmc", "property": "band gap", "method": {"name": "HSE06, without phonons or spin–orbit coupling, but for the values that name the coupling", "program": "our DFT code", "known_error": "In our tests on 150 semiconductors to which it gave 1 to 4 eV, HSE06 missed the measured gap by 0.3 eV on average, and was up to about 1 eV too narrow in ionic ones."}, "notes": ["HSE06's band edges were sought on its k-mesh, at points where the ground state's bands lie at or near their edges, and where its own levels pointed to a narrower gap. So a place that symmetry doesn't fix is usually taken from those bands, and is only rough.", "The change that spin–orbit coupling makes to the gap is from HSE06 made self-consistent with it.", "In our tests on 16 gaps under 4 eV, HSE06 with the coupling was 0.2 eV narrower than measured on average, and it can be 1 eV narrower in an ionic crystal.", "Coordinates of k are in the reciprocal axes of the conventional cell."], "caution": "The crystal's structure or ground state is in some doubt; see the notes after the results.", "values": {"band_gap_eV": 1.48, "gap_type": "indirect", "valence_top_at": "Γ", "conduction_bottom_at": "near k = (0.5, 0, 0.27)", "least_direct_gap_eV": 2.13, "least_direct_gap_at": "near k = (0.5, 0, 0.22)", "band_gap_with_spin_orbit_eV": 1.27, "least_direct_gap_with_spin_orbit_eV": 2.03}, "structure": {"cell": {"a": 4.153, "c": 9.283}, "sites": [["Na", "2a", 0, 0, 0], ["Be", "2c", "1/3", "2/3", 0.25], ["Sb", "2d", "1/3", "2/3", 0.75]], "relaxed_in": "r²SCAN", "starting_structure": "a measured one from the Crystallography Open Database"}, "ground_state": {"method": "r²SCAN", "program": "our DFT code", "energy_above_hull_meV_per_atom": 3, "band_gap_eV": 1.21, "band_gap_with_spin_orbit_eV": 1.02, "magnetic_order": "none"}, "notes_on_the_results": {"notes": ["The remaining notes are on the crystal's structure and ground state.", "Only estimates put some other structures of this formula higher, so one may still be lower. They rest partly on a stored DFT result in VASP's r²SCAN+D3, shifted by a fit to the scale of our DFT code's r²SCAN, and partly on a structure that a learned potential relaxed, and DFT didn't."]}, "run_times": {"this_property": ["Our DFT code, HSE06 single point with band energies, 2 runs (6 atoms): 5 s (32 k-points, bands at 2 k-points) and 15 s (147 k-points, bands at 8 k-points) on 16 vCPUs (AMD EPYC).", "Our DFT code, HSE06+SOC single point with band energies (6 atoms, 32 k-points, bands at 2 k-points): 26 s on 16 vCPUs (AMD EPYC).", "Together these used 12 vCPU-minutes."]}}